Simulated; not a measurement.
{"formula": "Tl3Mn2GeCl9", "space_group": "P-3m1", "property": "effective masses", "method": {"name": "r²SCAN+U+rVV10 without spin–orbit coupling or phonons, as the bare bands' conductivity masses, averaged over each edge's carriers at 300 K", "program": "The DFT code and BoltzTraP2 26.3.1", "known_error": "We have no test on magnets, whose masses depend strongly on the functional and the U."}, "notes": ["A carrier's mass is the harmonic mean over directions.", "The distance to the next band is the least at one k-point, among the states within 0.1 eV of the edge.", "Spin–orbit coupling on its heavy atoms can change the masses markedly.", "The moments are held in their order, which a real crystal may have lost at 300 K. Another order, even of nearly the same energy, can halve or double a heavy mass.", "These masses can depend strongly on the U, and with the same U two codes differed by a quarter in one of our tests. Real carriers in such a crystal may hop as small polarons, which are left out.", "The remaining notes are on the crystal's structure and ground state.", "In our tests on five chlorides and bromides, the gap in r²SCAN with a U was up to 1.5 eV too narrow.", "With spin–orbit coupling a gap in r²SCAN+U+rVV10 is usually too narrow, so it needn't be nearer the real one than the gap without.", "r²SCAN+U+rVV10 can choose the wrong magnetic order, or give one to a crystal that really has none."], "structure": {"cell": {"a": 7.139, "c": 8.756}, "sites": [["Tl", "1a", 0, 0, 0], ["Tl", "2d", "1/3", "2/3", 0.3343], ["Mn", "2d", "1/3", "2/3", 0.8394], ["Ge", "1b", 0, 0, 0.5], ["Cl", "3e", 0.5, 0, 0], ["Cl", "6i", 0.1702, 0.8298, 0.6724]], "relaxed_in": "r²SCAN+U+rVV10 (U = 1.7 eV on Mn)", "starting_structure": "a calculated one from the Alexandria database"}, "values": {"electron_mass_mₑ": 0.48, "electron_masses_by_direction_mₑ": {"in the ab plane": 0.47, "along c": 0.5}, "electron_density_of_states_mass_mₑ": 1.0, "effective_density_of_conduction_states_at_300_K_per_cm3": 2.6e+19, "conduction_bottom_at": "L", "distance_to_the_next_conduction_band_of_its_spin_eV": 0.16, "hole_mass_mₑ": 1.3, "hole_masses_by_direction_mₑ": {"in the ab plane": 0.98, "along c": 3.3}, "hole_density_of_states_mass_mₑ": 2.0, "effective_density_of_valence_states_at_300_K_per_cm3": 6.8e+19, "valence_top_at": "K", "distance_to_the_next_valence_band_of_its_spin_eV": 1.04}, "ground_state": {"method": "r²SCAN+U+rVV10", "program": "dft", "energy_above_hull_meV_per_atom": 40, "magnetic_order": "antiferromagnetic"}, "run_times": {"this_property": ["r²SCAN+U+rVV10 single point with band energies, 6 runs (15 atoms, 135 k-points, spin-polarised): from 31 s (bands at 24 k-points) to 3.5 min (bands at 320 k-points) on 16 vCPUs (Intel Xeon), summing to 10 min.", "BoltzTraP2, band interpolation and Boltzmann transport (15 atoms, 6 bands, 501 irreducible k-points): 11 s on 4 vCPUs (AMD EPYC).", "Together these used 2.8 vCPU-hours."]}}